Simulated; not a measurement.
{"formula": "Ag3Bi3InSe8", "space_group": "R-3m", "property": "relaxed structure and formation energy", "method": {"name": "r²SCAN+rVV10", "program": "dft"}, "notes": ["A learned potential took the relaxation's first steps, and DFT finished it. No distortion of lower symmetry was looked for, except any that an order of spins or orbitals brings, so the crystal may be unstable against one.", "The values with spin–orbit coupling rest on a further run, with no atom moved. All the others leave it out. In our tests on four compounds of Pb, formation energies lay 0.12 eV per atom below measured enthalpies on average without the coupling, and 0.03 below with it.", "The hull is built from a list of measured and predicted phases of these elements, in the same method. Most of those were relaxed by a learned potential and then loosely by DFT, which in a few left the potential's cell as it was.", "In our tests the cohesive energies of 22 transition metals missed by 0.4 eV per atom on average, and a compound carries its elements' errors in proportion.", "Without spin–orbit coupling, which lowers free atoms of Tl, Pb, Bi and Po, the cohesive energy is too high.", "The states at the Fermi level are averaged over about 0.1 eV.", "A label such as Se1 counts that element's sites, in the structure's order.", "Our list of phases has no other structure of this formula, so none was compared."], "structure": {"cell": {"a": 8.155, "c": 19.517}, "sites": [["Ag", "9d", 0.5, 0, 0.5], ["Bi", "9e", 0.5, 0, 0], ["In", "3a", 0, 0, 0], ["Se", "6c", 0, 0, 0.245], ["Se", "18h", 0.1586, 0.8414, 0.0848]], "relaxed_in": "r²SCAN+rVV10", "before_relaxation": {"source": "a calculated one from the Alexandria database", "space_group": "R-3m", "cell": {"a": 8.246, "c": 19.892}, "sites": [["Ag", "9d", 0.5, 0, 0.5], ["Bi", "9e", 0.5, 0, 0], ["In", "3a", 0, 0, 0], ["Se", "6c", 0, 0, 0.2451], ["Se", "18h", 0.1577, 0.8423, 0.084]]}}, "values": {"formation_energy_eV_per_atom": -0.368, "energy_above_hull_meV_per_atom": 15, "cohesive_energy_eV_per_atom": 3.13, "band_gap_eV": 0.0, "states_at_fermi_level_per_eV_per_atom": 0.28, "unenhanced_sommerfeld_coefficient_mJ_per_K2_per_mol_of_atoms": 0.66, "density_g_per_cm3": 7.52, "volume_Å3_per_atom": 24.98, "magnetic_order": "none", "formation_energy_with_spin_orbit_eV_per_atom": -0.319, "band_gap_with_spin_orbit_eV": 0.0, "states_at_fermi_level_with_spin_orbit_per_eV_per_atom": 0.28, "dimensions_of_bonding": 3, "is_polar": false, "nearest_neighbours_Å": {"In–Se": 2.78, "Ag–Se": 2.8, "Bi–Se": 2.92}, "neighbours": {"Ag": "6 Se (4 at 2.80 and 2 at 2.81 Å) [AgSe₆ octahedron, angles 87 to 93°]", "Bi": "6 Se (2 at 2.92 and 4 at 2.93 Å) [BiSe₆ octahedron, angles 86 to 94°]", "In": "6 Se at 2.78 Å [InSe₆ octahedron]", "Se1": "3 Ag at 2.81 Å and 3 Bi at 2.92 Å", "Se2": "1 In at 2.78 Å, 2 Ag at 2.80 Å and 2 Bi at 2.93 Å"}, "lowest_mixture_of_other_formulas": [{"formula": "AgBiSe2", "space_group": "R-3m", "share_of_atoms": 0.444, "formation_energy_eV_per_atom": -0.33, "structure_is_from": "the Materials Project"}, {"formula": "AgInSe2", "space_group": "I-42d", "share_of_atoms": 0.267, "formation_energy_eV_per_atom": -0.499, "structure_is_from": "the Materials Project"}, {"formula": "Bi2Se3", "space_group": "R-3m", "share_of_atoms": 0.222, "formation_energy_eV_per_atom": -0.439, "structure_is_from": "the Materials Project"}, {"formula": "AgSe2", "space_group": "Pa-3", "share_of_atoms": 0.067, "formation_energy_eV_per_atom": -0.088, "structure_is_by_analogy": true}], "energy_above_that_mixture_meV_per_atom": 15}, "notes_on_the_results": {"notes": ["Through its 6 Se, Ag shares edges with 4 Ag, 4 Bi and 2 In, and corners with 6 Bi. Through its 6 Se, Bi shares edges with 4 Ag, 4 Bi and 2 In, and corners with 6 Ag. Through its 6 Se, In shares edges with 6 Ag and 6 Bi.", "The formation energy is relative to fcc Ag, rhombohedral Bi, fcc In and trigonal Se.", "No lower state came from starting with parallel spins.", "Its Fermi level lies about 0.4 eV below a gap of about 0.5 eV, with 1 hole between them for every 15 atoms."], "on_the_method": {"known_error": "On compounds with a large volume per atom in our tests, it missed measured formation enthalpies by 0.06 eV per atom and volumes by 1.7% on average. Its competing phases and elements may have used any of our builds. Put on one zero, their energies agreed within 0.13 meV per atom in nine of ten, but about one magnetic run in fifty ended in another state."}}, "run_times": {"relaxation_and_ground_state": ["The learned potential PET-MAD, first guess at the structure, which DFT may not use (15 atoms): 15 s on 4 vCPUs (AMD EPYC).", "r²SCAN+rVV10 single point, 2 runs (15 atoms): 27 s (108 k-points, light settings) and 30 s (3×3×3 k-mesh, spin-polarised) on 4 vCPUs (Intel Xeon).", "r²SCAN+rVV10 single point, 3 runs (15 atoms): from 5 s to 7 s (both of those: 108 k-points, spin-polarised, light settings) on 16 vCPUs (AMD EPYC), summing to 18 s.", "r²SCAN+rVV10 relaxation (15 atoms, 5×5×5 k-mesh, 6 steps): 26 s on 16 vCPUs (Intel Xeon).", "r²SCAN+rVV10 single point with band energies (15 atoms, 5×5×5 k-mesh, bands at 65 k-points): 27 s on 16 vCPUs (Intel Xeon).", "r²SCAN+rVV10 single point with density of states (15 atoms, 4×4×4 k-mesh, 8×8×8 k-mesh for the density of states): 20 s on 16 vCPUs (Intel Xeon).", "r²SCAN+rVV10+SOC single point with density of states (15 atoms, 4×4×4 k-mesh, 8×8×8 k-mesh for the density of states): 28 s on 16 vCPUs (AMD EPYC).", "Together these used 37 vCPU-minutes."]}}